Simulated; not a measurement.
{"formula": "Fe11O12", "space_group": "P-1", "property": "phonon spectrum", "method": {"name": "harmonic phonons by finite displacements in r²SCAN+U", "program": "The DFT code for the forces and phonopy 4.13 for the interpolation, with our own scripts for the force constants and sums", "known_error": "In our tests of r²SCAN on magnetic insulators, mostly with a U, the highest optical frequency at Γ, without any longitudinal shift, was typically 1% from the measured one and at worst 35% (17 crystals), and the entropy, which lacks the spins' part, up to 22% too low (4)."}, "notes": ["The force constants are from frozen waves at 8 distinct wavevectors, on a superlattice that is at least 12 Å across.", "The LO–TO splitting is from Born charges and ε∞ found by perturbation theory with PBEsol+U, on the crystal as relaxed in PBEsol+U, with a U of 3.5 eV on Fe, so the longitudinal modes and the highest frequency are less sure than the rest.", "The optical frequencies at Γ are without the shift of the longitudinal modes.", "The sums over the modes are given whether or not the crystal survives to each temperature, and leave out anharmonicity, thermal expansion and the spins' part.", "An instability between the calculated wavevectors could be missed, as could a weak one to a uniform strain.", "The Debye temperature is that of a Debye spectrum with the same mean frequency, and can lie far from the usual one, which rests on the sound waves.", "The dispersion's lines are in the reciprocal axes of the conventional cell, and run from Γ up to the wave that doubles the primitive cell. A point with * is interpolated, which is least sure for the lowest branches, and can make a real mode imaginary. At ζ = 0 the longitudinal modes have their shift for that direction.", "Wavevectors q are in the reciprocal axes of the conventional cell.", "The remaining notes are on the crystal's structure and ground state.", "In our tests on oxides, the gap in r²SCAN with a U missed measured ones by 0.5 eV on average, and was about as often too wide as too narrow.", "r²SCAN+U can choose the wrong magnetic order, or give one to a crystal that really has none."], "caution": "The crystal's structure or ground state is in some doubt; see the notes after the results.", "structure": {"cell": {"a": 6.153, "b": 6.776, "c": 6.714, "alpha": 72.2, "beta": 63.88, "gamma": 76.33}, "sites": [["Fe", "1a", 0, 0, 0], ["Fe", "2i", 0.0908, 0.3165, 0.1711], ["Fe", "2i", 0.1719, 0.6724, 0.3316], ["Fe", "2i", 0.2678, 0.9974, 0.4784], ["Fe", "2i", 0.3375, 0.3247, 0.6823], ["Fe", "2i", 0.4074, 0.6807, 0.8423], ["O", "2i", 0.0568, 0.6566, 0.0777], ["O", "2i", 0.0848, 0.9947, 0.2646], ["O", "2i", 0.2276, 0.3453, 0.4137], ["O", "2i", 0.2946, 0.6639, 0.5949], ["O", "2i", 0.3824, 0.9866, 0.7466], ["O", "2i", 0.4549, 0.358, 0.9158]], "relaxed_in": "r²SCAN+U (U = 2.5 eV on Fe)", "starting_structure": "a calculated one from the Materials Project"}, "values": {"has_imaginary_modes": false, "highest_frequency_cm-1": 578, "optical_frequencies_at_gamma_cm-1": [116, 126, 126, 136, 141, 142, 151, 154, 162, 164, 164, 165, 170, 170, 173, 176, 185, 190, 191, 215, 220, 229, 244, 253, 262, 272, 278, 278, 285, 288, 292, 296, 303, 303, 306, 315, 327, 327, 334, 337, 341, 352, 359, 368, 368, 379, 382, 386, 396, 404, 407, 414, 422, 426, 429, 454, 459, 476, 482, 490, 502, 504, 512, 528, 529, 542], "highest_longitudinal_frequency_at_gamma_cm-1": 570, "frequencies_at_zone_boundary_cm-1": {"q = (0, 1/2, 0)": [72, 73, 90, 95, 124, 135, 138, 145, 148, 153, 157, 160, 164, 167, 169, 171, 175, 176, 177, 182, 183, 186, 196, 213, 220, 242, 247, 257, 262, 276, 277, 278, 283, 298, 301, 304, 306, 313, 315, 326, 332, 339, 340, 343, 347, 364, 364, 369, 376, 388, 394, 400, 404, 416, 421, 421, 431, 457, 462, 464, 487, 491, 504, 515, 520, 521, 529, 549, 570], "q = (0, 0, 1/2)": [87, 94, 100, 102, 130, 133, 134, 147, 154, 155, 156, 160, 162, 163, 168, 172, 174, 178, 179, 179, 184, 191, 209, 211, 214, 220, 233, 260, 261, 265, 273, 277, 288, 295, 296, 300, 304, 308, 312, 316, 326, 332, 343, 347, 361, 368, 375, 383, 385, 395, 396, 398, 399, 416, 419, 428, 447, 454, 462, 465, 470, 497, 504, 513, 519, 522, 534, 542, 553], "q = (1/2, 0, 0)": [88, 97, 98, 102, 135, 137, 142, 142, 145, 158, 160, 161, 166, 166, 173, 174, 178, 180, 182, 188, 190, 192, 196, 199, 234, 235, 241, 254, 258, 263, 271, 278, 284, 291, 293, 311, 316, 320, 326, 331, 339, 342, 346, 346, 361, 364, 365, 368, 375, 389, 391, 399, 407, 410, 422, 431, 451, 461, 464, 472, 491, 492, 501, 502, 508, 509, 525, 539, 546], "q = (1/2, 0, 1/2)": [89, 103, 106, 114, 115, 131, 132, 143, 143, 150, 155, 160, 163, 166, 168, 171, 183, 184, 191, 194, 201, 205, 205, 212, 224, 225, 243, 258, 261, 262, 268, 271, 275, 280, 302, 304, 306, 313, 318, 324, 326, 343, 349, 358, 362, 366, 367, 376, 381, 385, 390, 398, 408, 411, 427, 430, 457, 465, 471, 479, 481, 486, 491, 495, 510, 521, 527, 536, 551], "q = (1/2, 1/2, 1/2)": [96, 110, 110, 125, 126, 136, 139, 140, 148, 153, 159, 160, 161, 168, 173, 178, 186, 188, 190, 194, 196, 200, 205, 215, 223, 230, 242, 243, 244, 262, 266, 269, 270, 282, 290, 299, 309, 315, 316, 324, 333, 334, 338, 346, 354, 365, 366, 372, 376, 381, 385, 392, 406, 426, 427, 439, 443, 456, 469, 474, 479, 496, 498, 505, 511, 521, 533, 557, 563], "q = (0, 1/2, 1/2)": [99, 102, 112, 123, 124, 130, 136, 138, 145, 146, 154, 155, 158, 162, 169, 178, 180, 181, 184, 191, 198, 203, 207, 209, 212, 232, 233, 234, 252, 256, 267, 273, 280, 285, 296, 298, 302, 310, 311, 315, 320, 320, 331, 347, 353, 356, 375, 376, 388, 395, 397, 399, 401, 409, 423, 437, 441, 457, 462, 467, 479, 481, 495, 528, 528, 540, 541, 550, 554], "q = (1/2, 1/2, 0)": [100, 109, 115, 123, 126, 133, 136, 139, 143, 144, 151, 152, 162, 163, 164, 175, 182, 185, 186, 193, 206, 207, 222, 225, 232, 236, 238, 244, 247, 254, 261, 275, 275, 283, 287, 297, 298, 316, 321, 330, 331, 335, 339, 350, 356, 362, 371, 376, 382, 383, 390, 394, 395, 395, 440, 441, 452, 457, 465, 472, 477, 496, 500, 501, 507, 520, 537, 555, 563]}, "dispersion_cm-1": {"(ζ, 0, 0)": {"ζ = 0": [0, 0, 0, 116, 126, 126, 136, 141, 142, 153, 154, 162, 164, 165, 165, 170, 171, 173, 176, 185, 190, 192, 215, 220, 229, 244, 253, 270, 272, 278, 278, 288, 292, 294, 299, 303, 306, 311, 324, 327, 334, 337, 337, 341, 359, 361, 368, 368, 379, 386, 396, 404, 407, 410, 422, 426, 429, 454, 459, 476, 479, 490, 500, 504, 512, 515, 529, 535, 542], "ζ = 1/4*": [50, 52, 98, 117, 125, 128, 136, 142, 147, 153, 155, 158, 161, 165, 167, 170, 174, 176, 178, 185, 187, 193, 207, 226, 227, 234, 254, 260, 264, 269, 279, 285, 288, 292, 296, 310, 311, 320, 324, 329, 333, 335, 340, 348, 358, 361, 365, 369, 375, 387, 399, 401, 405, 415, 422, 425, 441, 456, 458, 482, 484, 494, 495, 501, 509, 517, 526, 538, 543], "ζ = 1/2": [88, 97, 98, 102, 135, 137, 142, 142, 145, 158, 160, 161, 166, 166, 173, 174, 178, 180, 182, 188, 190, 192, 196, 199, 234, 235, 241, 254, 258, 263, 271, 278, 284, 291, 293, 311, 316, 320, 326, 331, 339, 342, 346, 346, 361, 364, 365, 368, 375, 389, 391, 399, 407, 410, 422, 431, 451, 461, 464, 472, 491, 492, 501, 502, 508, 509, 525, 539, 546]}, "(0, ζ, 0)": {"ζ = 0": [0, 0, 0, 117, 126, 126, 136, 142, 142, 151, 154, 162, 164, 165, 166, 170, 171, 173, 176, 185, 190, 191, 215, 220, 229, 244, 253, 262, 272, 278, 282, 285, 288, 292, 298, 303, 306, 306, 317, 327, 327, 337, 341, 343, 359, 360, 368, 378, 379, 384, 396, 404, 407, 409, 422, 424, 429, 454, 459, 476, 481, 487, 502, 504, 512, 512, 529, 542, 565], "ζ = 1/4*": [42, 42, 92, 109, 114, 125, 136, 141, 145, 150, 154, 160, 163, 165, 167, 171, 172, 174, 178, 182, 188, 193, 210, 222, 228, 238, 254, 256, 262, 273, 279, 286, 290, 298, 301, 303, 305, 310, 319, 320, 331, 335, 338, 340, 356, 359, 366, 373, 379, 385, 394, 401, 410, 417, 418, 427, 432, 452, 457, 468, 487, 495, 499, 506, 518, 522, 527, 543, 568], "ζ = 1/2": [72, 73, 90, 95, 124, 135, 138, 145, 148, 153, 157, 160, 164, 167, 169, 171, 175, 176, 177, 182, 183, 186, 196, 213, 220, 242, 247, 257, 262, 276, 277, 278, 283, 298, 301, 304, 306, 313, 315, 326, 332, 339, 340, 343, 347, 364, 364, 369, 376, 388, 394, 400, 404, 416, 421, 421, 431, 457, 462, 464, 487, 491, 504, 515, 520, 521, 529, 549, 570]}, "(0, 0, ζ)": {"ζ = 0": [0, 0, 0, 117, 126, 129, 136, 141, 142, 151, 154, 162, 164, 165, 166, 170, 173, 173, 176, 185, 190, 191, 215, 220, 229, 245, 253, 268, 272, 278, 278, 287, 288, 292, 303, 303, 306, 311, 317, 327, 331, 337, 337, 352, 359, 368, 368, 379, 381, 385, 395, 404, 407, 414, 422, 422, 429, 454, 459, 476, 476, 488, 495, 502, 509, 512, 529, 537, 542], "ζ = 1/4*": [48, 53, 93, 116, 128, 131, 136, 138, 145, 150, 157, 159, 160, 164, 166, 169, 170, 176, 176, 181, 193, 195, 212, 216, 230, 234, 242, 256, 264, 271, 279, 285, 287, 292, 300, 303, 309, 312, 317, 319, 324, 330, 341, 351, 361, 367, 372, 377, 385, 390, 392, 401, 406, 413, 421, 432, 435, 457, 459, 464, 478, 491, 501, 506, 513, 522, 530, 538, 549], "ζ = 1/2": [87, 94, 100, 102, 130, 133, 134, 147, 154, 155, 156, 160, 162, 163, 168, 172, 174, 178, 179, 179, 184, 191, 209, 211, 214, 220, 233, 260, 261, 265, 273, 277, 288, 295, 296, 300, 304, 308, 312, 316, 326, 332, 343, 347, 361, 368, 375, 383, 385, 395, 396, 398, 399, 416, 419, 428, 447, 454, 462, 465, 470, 497, 504, 513, 519, 522, 534, 542, 553]}}, "density_of_states": {"bin_width_cm-1": 40, "percent_of_modes": [0, 1, 4, 12, 14, 7, 8, 10, 9, 9, 6, 6, 7, 5, 1]}, "mean_frequency_cm-1": 300, "mean_frequency_by_element_cm-1": {"Fe": 205, "O": 388}, "debye_temperature_of_the_mean_frequency_K": 576, "widest_gap_cm-1": 0, "zero_point_energy_meV_per_atom": 55.8, "vibrational_free_energy_meV_per_atom": {"50 K": 56, "100 K": 54, "200 K": 45, "298 K": 28, "600 K": -64, "1000 K": -243}, "vibrational_entropy_J_per_K_mol_atoms": {"50 K": 0.8, "100 K": 4.4, "200 K": 13.3, "298 K": 20.8, "600 K": 36.5, "1000 K": 48.9}, "isochoric_heat_capacity_J_per_K_mol_atoms": {"50 K": 2.4, "100 K": 8.5, "200 K": 17.0, "298 K": 20.6, "600 K": 23.7, "1000 K": 24.5}, "isochoric_specific_heat_at_298_K_J_per_g_K": 0.588, "mean_on_site_force_constant_N_per_m": {"Fe": 163, "O": 151}, "rms_displacement_along_one_axis_at_298_K_Å": {"Fe": 0.073, "O": 0.077}, "rms_displacement_along_one_axis_at_0_K_Å": {"Fe": 0.042, "O": 0.055}, "rms_displacement_by_axis_at_298_K_Å": {"Fe": {"a": 0.073, "b": 0.072, "c": 0.073}, "O": {"a": 0.077, "b": 0.075, "c": 0.077}}}, "ground_state": {"method": "r²SCAN+U", "program": "dft", "energy_above_hull_meV_per_atom": 40, "magnetic_order": "antiferromagnetic"}, "notes_on_the_results": {"notes": ["The zone's boundary is listed only where a wave doubles the cell. The softest mode there has 80% of its kinetic energy on Fe and 20% on O, and moves the atoms mostly along a. Fe moves furthest.", "The spectrum has no gap wider than 6 cm⁻¹.", "The forces are those of its calculated antiferromagnetic order at 0 K.", "The remaining notes are on the crystal's structure and ground state.", "The lowest calculated mixture of competing phases rests on the fitted energy of Fe, with which that metal's compounds are usually off by 0.1 eV for each of its atoms, and seldom by over 0.3. Alloys and other metal-rich compounds of Fe are left out in r²SCAN+U, and one of them might lower the mixture."]}, "run_times": {"this_property": ["r²SCAN+U single point, 325 runs (spin-polarised): from 86 s (46 atoms, 48 k-points) to 18 min (92 atoms, 24 k-points) on 16 vCPUs, summing to 38 h.", "PBEsol+U single point, 3 runs (46 atoms, spin-polarised): from 23 s (24 k-points) to 35 s (100 k-points) on 16 vCPUs, summing to 81 s.", "PBEsol+U search for the lowest filling of the orbitals (46 atoms, 9 k-points, spin-polarised, light settings): 2.2 min on 16 vCPUs (Intel Xeon).", "PBEsol+U relaxation (46 atoms, 24 k-points, spin-polarised, 7 steps): 47 s on 16 vCPUs (Intel Xeon).", "PBEsol+U single point with band energies, 2 runs (46 atoms, 100 k-points, spin-polarised): 1.8 min (bands at 114 k-points) and 1.9 min (bands at 60 k-points) on 16 vCPUs (Intel Xeon).", "PBEsol+U DFPT permittivity and Born charges with their ground state (46 atoms, 60 k-points, 144-point k-mesh for the field's response in a reduced basis, spin-polarised): 20 min on 32 vCPUs (AMD EPYC).", "phonopy, phonon spectrum and thermal properties from given force constants (23 atoms): 42 s on 4 vCPUs (Intel Xeon).", "A run: 16 s on 4 vCPUs (Intel Xeon).", "phonopy, phonon dispersion from given force constants (23 atoms): 1 s on 4 vCPUs (AMD EPYC).", "Together these used 626 vCPU-hours."]}}